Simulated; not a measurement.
{"material": "amorphous Sb₁₇Se₇₃S₁₀", "nominal_atomic_percent": {"S": 10.0, "Sb": 17.0, "Se": 73.0}, "how_its_cells_were_made": "A learned potential (a NEP) cooled 6 melts of about 100 atoms (starting temperature 1200 K) at 0.7 K/ps, under 0.3 GPa, and another, PET-MAD, annealed them. VASP, in r²SCAN+rVV10 without spin, then relaxed each glass's atoms and volume at 0 K. The melts were cooled under a load, which was chosen to bring six trial glasses near their measured densities. So fast a quench leaves more disorder than a real glass has, and the composition may really crystallise or unmix.", "cell": "Number 6 of 6. One cell's values scatter about the glass's.", "atoms_in_the_cell": {"S": 10, "Sb": 18, "Se": 75}, "structure": {"method": "A learned potential's quench, last relaxed in r²SCAN+rVV10 by our DFT code.", "cubic_cell_side_angstrom": 14.613, "positions_angstrom": {"S": [[3.95, 5.65, 9.49], [2.85, 13.26, 13.85], [13.37, 14.46, 10.4], [2.26, 7.62, 7.06], [2.65, 8.5, 11.04], [9.5, 10.77, 3.21], [9.63, 14.46, 1.89], [2.52, 3.92, 12.36], [6.64, 13.62, 0.66], [6.16, 4.05, 12.0]], "Sb": [[0.8, 12.54, 0.42], [4.3, 5.64, 11.95], [3.38, 6.13, 1.48], [9.05, 6.41, 12.38], [4.44, 8.05, 9.18], [12.0, 13.35, 12.94], [3.79, 6.63, 5.18], [11.5, 8.93, 0.55], [0.8, 4.94, 8.0], [5.47, 13.67, 2.77], [1.01, 14.07, 11.62], [4.39, 2.84, 2.97], [3.02, 11.09, 12.54], [4.99, 1.39, 8.49], [7.59, 1.37, 0.98], [12.61, 2.96, 6.12], [0.7, 4.47, 3.98], [9.34, 11.96, 0.91]], "Se": [[1.66, 13.52, 2.75], [2.82, 4.11, 5.54], [7.14, 13.67, 9.79], [6.88, 8.2, 5.3], [6.18, 6.61, 6.85], [9.22, 3.56, 1.27], [10.39, 0.71, 8.24], [4.9, 13.23, 6.26], [6.46, 8.15, 10.93], [7.84, 6.47, 10.0], [14.2, 0.22, 13.79], [10.81, 12.26, 4.17], [3.48, 10.65, 2.07], [8.33, 11.63, 9.86], [0.52, 11.49, 11.83], [2.11, 3.76, 1.67], [14.11, 10.46, 2.99], [14.44, 2.04, 4.49], [5.15, 2.53, 0.49], [1.9, 12.4, 7.48], [7.81, 11.33, 6.19], [9.97, 3.99, 12.15], [8.74, 5.85, 4.04], [13.93, 2.8, 8.34], [13.15, 12.89, 8.87], [10.88, 5.99, 5.04], [10.12, 2.81, 3.29], [12.03, 10.02, 11.61], [14.37, 6.42, 10.05], [11.95, 11.95, 0.64], [14.52, 13.65, 7.15], [14.0, 5.8, 5.96], [11.41, 8.3, 5.09], [5.39, 5.55, 3.02], [10.6, 8.55, 10.42], [0.74, 8.54, 9.91], [1.9, 7.18, 3.32], [11.69, 4.03, 10.58], [3.7, 12.56, 10.31], [5.5, 13.59, 11.46], [5.96, 3.75, 7.89], [7.71, 2.81, 6.63], [5.32, 8.63, 14.17], [11.17, 1.16, 13.36], [6.56, 10.48, 13.48], [8.77, 7.29, 2.19], [13.64, 3.44, 11.82], [4.85, 9.28, 5.04], [7.31, 13.57, 6.21], [11.43, 1.0, 2.58], [7.15, 5.06, 13.7], [9.06, 13.02, 12.81], [11.79, 7.94, 8.5], [10.39, 6.39, 0.71], [4.1, 0.81, 6.11], [13.05, 5.02, 2.45], [13.35, 8.33, 2.31], [9.54, 2.87, 8.16], [5.14, 8.89, 1.9], [6.8, 1.21, 3.54], [13.1, 8.6, 13.13], [8.74, 9.68, 14.13], [13.78, 4.99, 13.53], [3.32, 0.38, 1.86], [7.11, 10.43, 8.29], [12.74, 11.08, 4.82], [11.53, 0.52, 6.17], [1.94, 9.86, 0.5], [1.96, 10.98, 5.61], [13.21, 3.53, 0.76], [2.63, 1.91, 9.41], [10.33, 9.1, 6.99], [3.35, 2.03, 11.68], [0.83, 8.96, 6.07], [8.88, 0.73, 12.83]]}}, "density": {"method": "The volume that VASP's r²SCAN+rVV10 gave after the learned potential's quench.", "known_error": "It was about 4% under the measured density in 32 chalcogenide glasses and films.", "g_per_cm3": 4.49}, "thermal_conductivity": {"method": "Calculated by the harmonic theory of Allen and Feldman, in r²SCAN+rVV10 without spin, by our plane-wave PAW DFT code. That relaxed the cell's atoms again at its volume, to 0.003 eV/Å, and found its force constants by perturbation theory, at 300 eV and Γ. They were interpolated to 4×4×4 wavevectors. The long-ranged forces of the Born charges are left out in this cell, where the filled and empty levels at that k-point, which may be a defect's, lie within 0.5 eV, and the levels there are smeared by 0.05 eV. A mode's diffusivity sums its couplings to the others by the heat flux, and we gave that sum's delta function a Gaussian's standard deviation of 0.34 meV, which is four spacings of the lower half of the modes. The modes have Bose–Einstein statistics, and the structure is frozen at every temperature. Anharmonicity, the long free paths of sound waves, any electrons' heat and a film's interfaces are left out.", "known_error": "It usually reads low, and it failed its check on changes. For about 35 chalcogenide glasses and films at room temperature, it gave a median of about 0.75 of the measured value, and 0.6 to 1.15 for eight in ten. Most bulk selenides read about 0.7, as did Ge₂Sb₂Te₅, the best-measured film, while one laboratory's films and two Te-rich glasses mostly read high. It followed the changes among bulk Ge–Ga–Se glasses, but among like tellurides it did worse than assuming none. Other temperatures are unchecked, and many such glasses soften or crystallise below 600 K.", "at_300_k_w_per_m_k": 0.137, "along_x_y_and_z_at_300_k_w_per_m_k": [0.145, 0.138, 0.129], "by_temperature_w_per_m_k": {"100 K": 0.128, "150 K": 0.133, "200 K": 0.135, "250 K": 0.136, "300 K": 0.137, "400 K": 0.138, "500 K": 0.138, "600 K": 0.138}}, "run_times": ["r²SCAN+rVV10 relaxation, perturbation theory and Allen–Feldman sums in our DFT code (103 atoms): 830 s on 16 vCPUs (AMD EPYC)."]}